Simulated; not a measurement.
{"formula": "Hf(SO4)2", "space_group": "Pnma", "property": "Seebeck coefficient against doping and temperature", "of": {"carriers": "holes"}, "method": {"name": "Boltzmann equation at a constant relaxation time, on r²SCAN's bands with spin–orbit coupling", "program": "The DFT code and BoltzTraP2 26.3.1", "known_error": "In our only tests with gaps over 1 eV in r²SCAN, on three oxides and TiCoSb, whose gaps reach 2.2 eV, it fell short of all 14 measured coefficients, typically by a third. Our checks add no k-points between the lines that a note describes, so a value can occasionally be off by several times what they show, above all where many bands cross near an edge, as in a supercell."}, "notes": ["Each mass is that of one parabolic band with as many holes and the same conductivity or Seebeck coefficient.", "The values without an axis are for grains of all orientations side by side.", "While one sign of carrier conducts, the coefficient depends on how the relaxation time changes with energy, and not on its length. The second set of values has scattering in proportion to the density of states, which in doped crystals missed measurements by more, nearly always falling short, and sometimes had the wrong sign.", "Doping only moves the Fermi level in the static crystal's bands, which is crude at 10²¹ per cm³. Phonon drag and polarons are left out, and whether the crystal can be so doped or so heated isn't calculated.", "The remaining notes are on the crystal's structure and ground state.", "The gap in r²SCAN is typically 20 to 30% too narrow, by our tests."], "caution": "Some of these results are doubtful; see the notes after them.", "values": {"net_doping_per_cm3": [1e+18, 1e+19, 1e+20, 1e+21], "seebeck_coefficient_microvolt_per_K": {"300 K": [766, 567, 370, 183], "600 K": [839, 640, 442, 245], "900 K": [871, 672, 474, 276]}, "seebeck_coefficient_with_scattering_by_density_of_states_microvolt_per_K": {"300 K": [693, 494, 298, 119], "600 K": [798, 600, 402, 210], "900 K": [851, 653, 455, 259]}, "seebeck_coefficient_by_axis_microvolt_per_K": {"a": {"300 K": [760, 562, 366, 184], "600 K": [839, 641, 443, 246], "900 K": [870, 672, 474, 275]}, "b": {"300 K": [756, 558, 360, 172], "600 K": [831, 632, 434, 238], "900 K": [867, 668, 470, 272]}, "c": {"300 K": [813, 615, 417, 219], "600 K": [null, null, null, null], "900 K": [null, null, null, null]}}, "conductivity_over_relaxation_time_1e18_per_ohm_m_s": {"300 K": [0.0033, 0.033, 0.32, 2.8], "600 K": [0.002, 0.02, 0.19, 1.8], "900 K": [0.0015, 0.015, 0.14, 1.4]}, "conductivity_over_relaxation_time_by_axis_1e18_per_ohm_m_s": {"a": {"300 K": [0.0022, 0.022, 0.21, 1.8], "600 K": [0.0013, 0.013, 0.13, 1.2], "900 K": [0.00095, 0.0095, 0.094, 0.91]}, "b": {"300 K": [0.0062, 0.062, 0.61, 5.1], "600 K": [0.0034, 0.034, 0.34, 3.2], "900 K": [0.0025, 0.025, 0.25, 2.3]}, "c": {"300 K": [0.0015, 0.015, 0.15, 1.5], "600 K": [null, null, null, null], "900 K": [null, null, null, null]}}, "fermi_level_below_the_valence_band_top_eV": {"300 K": [-0.17, -0.11, -0.05, 0.01], "600 K": [-0.41, -0.29, -0.17, -0.05], "900 K": [-0.66, -0.48, -0.3, -0.12]}, "conductivity_mass_in_electron_masses": {"300 K": [8.6, 8.6, 8.8, 10], "600 K": [14, 14, 14, 15], "900 K": [19, 19, 19, 20]}, "seebeck_mass_in_electron_masses": {"300 K": [8.2, 8.2, 8.3, 8.3], "600 K": [7.3, 7.2, 7.2, 7.0], "900 K": [6.2, 6.2, 6.2, 6.0]}, "highest_power_factor_over_relaxation_time_1e10_W_per_m_K2_s": {"300 K": 9.4, "600 K": 11, "900 K": 11}, "doping_at_that_power_factor_per_cm3": {"300 K": 1e+21, "600 K": 1e+21, "900 K": 1e+21}, "seebeck_coefficient_at_that_power_factor_microvolt_per_K": {"300 K": 183, "600 K": 245, "900 K": 276}, "gap_of_these_bands_eV": 4.96}, "structure": {"cell": {"a": 8.594, "b": 5.447, "c": 10.913}, "sites": [["Hf", "4c", 0.2448, 0.25, 0.1036], ["S", "4c", 0.1467, 0.25, 0.4072], ["S", "4c", 0.4986, 0.25, 0.6554], ["O", "4c", 0.07, 0.25, 0.9677], ["O", "4c", 0.1077, 0.25, 0.746], ["O", "4c", 0.2612, 0.25, 0.307], ["O", "4c", 0.4869, 0.25, 0.1428], ["O", "8d", 0.1057, 0.5327, 0.1621], ["O", "8d", 0.1674, 0.0287, 0.4825]], "relaxed_in": "r²SCAN", "starting_structure": "a calculated one from the Materials Cloud three-dimensional crystals database, as copied in the data set Massive Atomic Diversity"}, "ground_state": {"method": "r²SCAN", "program": "dft", "energy_above_hull_meV_per_atom": 0, "magnetic_order": "none"}, "notes_on_the_results": {"notes": ["The holes are so heavy that they may hop rather than move in bands, which the calculation assumes.", "The bands have a gap of 4.96 eV, against a gap of 4.98 eV without spin–orbit coupling.", "Within 0.3 eV of their top, the valence bands have maxima at Γ (one valley), at the zone-boundary point k = (0, 0, 0.5) (one valley, 0.01 eV lower), at Γ (one valley, 0.05 eV lower), at the zone-boundary point k = (0.5, 0.5, 0) (one valley, 0.11 eV lower) and further off at other points. Here k is in the reciprocal axes of the conventional cell. Valleys with a barrier of under 15 meV between them count as one. Where two bands cross, the interpolation can make the crossing look like a valley.", "The sums count the calculated bands' states within 1.2 eV of the band edges, with BoltzTraP2's limit on the Fermi function's argument (fd._FD_XMAX) set to 60. For the second set, our script finds the mean squared velocity at each energy in bins of 0.005 meV, on up to eight randomly shifted k-meshes.", "BoltzTraP2 interpolated the bands from 253 k-points that symmetry leaves distinct, and misses further points near the edges by about 1 meV. The crystal's lattice planes lie up to 10.9 Å apart, so each k-point near a band edge was put on a line of 12 across the zone, at right angles to those planes. As a check, the sums were repeated with lines of half as many, and with a Fourier series that is smoother from one line to the next, each time with other random shifts. That changes the given tables of Seebeck coefficients and conductivities by 4% or less, with a coefficient's size taken as at least 86 μV/K and at most 500. Any that it changes by over 5%, or doesn't give, is null, as is an axis's coefficient wherever its conductivity is. So is any mass or power factor that rests on one, or itself changes by over 10%, or whose best doping isn't settled.", "The highest power factor is sought among the dopings of 10¹⁷ to 10²¹ per cm³ that give the coefficient the carriers' own sign, and leave the Fermi level within 0.5 eV of the gap. At 300, 600 and 900 K it is still rising at one of those limits."]}, "run_times": {"this_property": ["r²SCAN+SOC single point with band energies, 3 runs (44 atoms, 24 k-points): from 1.9 min (bands at 24 k-points) to 2.4 min (bands at 59 k-points) on 16 vCPUs (Intel Xeon), summing to 6.3 min.", "r²SCAN+SOC single point with band energies, 2 runs (44 atoms, 24 k-points): 3.8 min (bands at 82 k-points) and 5.4 min (bands at 83 k-points) on 16 vCPUs (Intel Xeon).", "BoltzTraP2, band interpolation and Boltzmann transport, 3 runs (44 atoms, 28 bands): from 22 s (253 irreducible k-points) to 26 s (175 irreducible k-points) on 4 vCPUs (AMD EPYC), summing to 70 s.", "BoltzTraP2, band interpolation and search for valleys (44 atoms, 28 bands, 94 irreducible k-points): 2 s on 4 vCPUs (Intel Xeon).", "Together these used 4.2 vCPU-hours."]}}